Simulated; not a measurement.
{"subject": "a clean grain boundary", "material": "Cu (fcc)", "boundary": "Σ7 (111) twist boundary", "method": "Plane-wave PAW DFT in our DFT code, at 0 K, without vibrations or spin–orbit coupling. The cell is a periodic bicrystal of 91 atoms, with two equivalent boundaries about 14 Å apart. r²SCAN relaxed its atoms (to 0.01 eV/Å, from a shaken start in place of the program's test for saddles) and its third vector, with the other two held at r²SCAN's bulk lattice. The boundary's energy is the bicrystal's excess over the perfect crystal, on the same k-points in the plane. The work of separation is the energy to part one boundary into two faces in the same repeat, so it has no plastic work and no larger reconstruction. The faces are as the cut leaves them, and may keep part of the boundary. r²SCAN relaxed the faces on a coarser mesh, and their energy is on the bicrystal's. The values in PBEsol and RPBE are single points on r²SCAN's structures, scaled evenly to each method's own bulk volume. The bicrystal's mesh has 96 k-points, a Gaussian smearing of 0.15 eV is extrapolated to none, and the smooth cutoff's middle is 450 eV in r²SCAN, 450 eV in PBEsol and 450 eV in RPBE. The search for lower electronic states was on for these energies.", "search": "Potentials only proposed the structures. 3,445 trials, many with annealing, varied the grains' slide and the boundary's number of atoms, in repeats of up to 2 coincidence cells. Most ran on the learned potential NEP89, and the learned potential PET-MAD ranked the best. The first two searches, which were independent, ended on the same energy. r²SCAN relaxed 5 candidates, and this is the lowest that ended soundly, or the simplest within 0.003 J/m² plus 0.7% of it. The cut is the weakest that the potential found among 80 flat and wavy ones.", "lab_check": "This sort missed its lab check, of clean boundaries in metals. The median of three of our higher-energy boundaries stood for a polycrystal. The energies were measured hot, and ours are at 0 K. Works of separation are unchecked.", "our_tests": "These are of samples from all our crystals. Of 62 boundaries searched again, about three times as long and from other seeds, 4 fell by 3 to 5% in energy and no other by over 1%. In 30, grains 1.7 times as thick changed the energy by 1.3% on average (at most 6.5%), and the excess volume by 0.03 Å (10% of its mean). Relaxing 13 again, with no symmetry and the program's own tolerances and test for saddles, left 12 within 0.5%, while one grain of the other transformed. On six, VASP's r²SCAN was within 3% of our DFT code's in the work of separation, and in the energy within 4%, or 0.003 J/m² for a twin of 0.02.", "geometry": {"disorientation_deg": 38.2, "lower_grain's_directions": {"x": "[3-2-1]", "y": "[14-5]"}, "r²SCAN_lattice_constants_A": [3.576, 3.576, 3.576], "in_series": ["twist on (111), at 38.2° (the twist angle)"]}, "boundary_energy_J_m2": {"r²SCAN": 0.41, "PBEsol": 0.423, "RPBE": 0.334}, "work_of_separation_J_m2": {"r²SCAN": 2.72, "PBEsol": 2.86, "RPBE": 1.9}, "agreement": "The methods agree on the sign of the boundary's energy, and span 22% of r²SCAN's value. The methods agree on the sign of the work of separation, and span 35% of r²SCAN's value.", "r²SCAN_form": {"about": "A bond joins atoms within 3.05 Å. An atom is disturbed if its nearest shells, of twelve or more atoms, lie, as a root mean square, over a tenth of the shortest bond from their places in either grain. A hole's radius is the distance from its middle to the nearest nucleus. Counts are for one boundary.", "excess_volume_A3_per_A2": 0.11, "repeat_in_coincidence_cells": 1, "repeat's_area_A2": 38.8, "the_boundary's_plane_is": "no mirror or glide plane", "disturbed_atoms_per_nm2": 36.1, "net_bonds_missing_per_nm2": 5.2, "bonds_cut_in_separation_per_nm2": 49.0, "shortest_distances_A": {"bicrystal": {"Cu–Cu": 2.35}, "bulk": {"Cu–Cu": 2.53}}, "roomiest_hole's_radius_A": {"bicrystal": 1.83, "bulk": 1.79}}, "r²SCAN_sites": {"about": "The 7 most disturbed of the boundary's unlike sites, and then the bulk's.", "columns": ["element", "height_over_the_boundary_A", "in_each_repeat", "bonds", "shortest_bond_A", "mean_bond_A", "voronoi_volume_A3", "bader_charge_e"], "rows": [["Cu", 1.14, 2, 11, 2.35, 2.55, 11.9, 0.0], ["Cu", 1.12, 2, 11, 2.35, 2.54, 11.8, 0.0], ["Cu", 1.06, 2, 12, 2.46, 2.55, 11.7, -0.01], ["Cu", 1.11, 2, 12, 2.35, 2.58, 11.8, 0.0], ["Cu", 1.07, 2, 12, 2.42, 2.55, 11.7, -0.01], ["Cu", 1.07, 2, 12, 2.42, 2.56, 11.7, 0.0], ["Cu", 1.04, 2, 12, 2.47, 2.54, 11.6, -0.01], ["Cu", "bulk", null, 12, 2.53, 2.53, 11.4, 0.0]]}, "r²SCAN_other_forms": [{"repeat_in_coincidence_cells": 1, "boundary_energy_J_m2": 0.412, "excess_volume_A3_per_A2": 0.11}, {"repeat_in_coincidence_cells": 1, "boundary_energy_J_m2": 0.436, "excess_volume_A3_per_A2": 0.12}], "r²SCAN_structure": {"about": "The relaxed bicrystal, in Cartesian Å. One boundary lies at z = 13.53, and the other at about -1.", "cell": [[6.689, 0.0, 0.0], [3.345, 5.793, 0.0], [0.919, 1.847, 27.057]], "atoms": ["Cu 5.98 3.72 0.02", "Cu 2.14 0.43 0.03", "Cu 1.72 2.89 0.04", "Cu 4.04 2.04 0.04", "Cu 6.39 1.28 0.09", "Cu 3.64 4.60 0.09", "Cu 7.89 5.31 0.11", "Cu 4.55 3.44 2.11", "Cu 6.94 2.64 2.11", "Cu 6.44 5.10 2.12", "Cu 2.63 1.79 2.12", "Cu 0.72 0.15 2.13", "Cu 5.01 0.96 2.13", "Cu 8.86 4.27 2.14", "Cu 5.02 4.83 4.18", "Cu 5.50 2.35 4.18", "Cu 1.20 1.52 4.19", "Cu 7.41 4.00 4.19", "Cu 3.58 0.69 4.19", "Cu 3.11 3.17 4.19", "Cu 9.32 5.66 4.19", "Cu 5.49 6.21 6.25", "Cu 5.97 3.73 6.25", "Cu 6.45 1.24 6.25", "Cu 1.67 2.90 6.25", "Cu 3.58 4.55 6.25", "Cu 4.06 2.07 6.25", "Cu 7.88 5.38 6.25", "Cu 4.06 5.93 8.31", "Cu 6.45 5.11 8.31", "Cu 6.92 2.62 8.31", "Cu 8.84 4.27 8.31", "Cu 2.63 1.79 8.32", "Cu 4.53 3.45 8.32", "Cu 5.02 0.97 8.32", "Cu 1.18 1.52 10.36", "Cu 5.02 4.83 10.37", "Cu 9.32 5.64 10.37", "Cu 7.40 4.00 10.38", "Cu 6.94 6.48 10.38", "Cu 3.10 3.16 10.39", "Cu 5.48 2.35 10.39", "Cu 5.49 6.27 12.39", "Cu 6.40 1.19 12.41", "Cu 3.64 4.52 12.41", "Cu 5.99 3.75 12.46", "Cu 1.62 2.90 12.46", "Cu 7.90 5.36 12.47", "Cu 4.06 2.08 12.49", "Cu 7.39 4.09 14.58", "Cu 4.95 3.27 14.60", "Cu 7.88 6.60 14.59", "Cu 2.64 2.41 14.60", "Cu 3.04 4.97 14.64", "Cu 6.97 1.65 14.65", "Cu 5.47 5.69 14.67", "Cu 2.13 3.81 16.67", "Cu 6.42 3.01 16.67", "Cu 6.93 5.47 16.68", "Cu 4.04 2.16 16.68", "Cu 9.30 6.32 16.69", "Cu 1.66 1.33 16.69", "Cu 4.51 4.64 16.70", "Cu 7.86 2.72 18.74", "Cu 8.35 5.20 18.74", "Cu 5.48 1.89 18.75", "Cu 5.96 4.37 18.75", "Cu 6.43 6.85 18.75", "Cu 3.56 3.54 18.75", "Cu 4.04 6.03 18.75", "Cu 6.91 1.61 20.81", "Cu 7.39 4.10 20.81", "Cu 7.86 6.58 20.81", "Cu 5.00 3.27 20.81", "Cu 5.48 5.75 20.81", "Cu 2.61 2.44 20.81", "Cu 3.09 4.92 20.81", "Cu 6.45 3.00 22.86", "Cu 9.29 6.31 22.86", "Cu 5.00 7.12 22.87", "Cu 6.91 5.48 22.88", "Cu 4.03 2.17 22.88", "Cu 4.53 4.63 22.89", "Cu 2.14 3.83 22.89", "Cu 5.48 1.95 24.89", "Cu 3.98 5.99 24.91", "Cu 7.92 2.67 24.91", "Cu 8.32 5.23 24.96", "Cu 6.00 4.37 24.96", "Cu 6.42 6.84 24.96", "Cu 3.56 3.55 24.98"]}, "run_times": ["search for the boundary's low forms, on the learned potential NEP89 (in LAMMPS) and the learned potential PET-MAD, 2 runs: 528 to 1,287 s each on 16 vCPUs (AMD EPYC, Intel Xeon).", "r²SCAN relaxation of the bulk, in our DFT code (1 atoms): 13 s on 16 vCPUs (AMD EPYC).", "r²SCAN relaxation of one form of the boundary, with single points of it and of the perfect crystal, in our DFT code, 5 runs (84 to 91 atoms): 486 to 702 s each on 16 vCPUs (AMD EPYC).", "search for the boundary's lowest vacancy and self-interstitial, on the search's potentials (273 atoms): 302 s on 16 vCPUs (Intel Xeon).", "r²SCAN relaxation of the boundary's supercell, in our DFT code, 2 runs (273 atoms): 41 to 118 s each on 32 vCPUs (AMD EPYC).", "search for the weakest cut, on the learned potential PET-MAD (91 atoms): 67 s on 16 vCPUs (AMD EPYC).", "r²SCAN relaxation and single point of the cleaved cell, in our DFT code (91 atoms): 770 s on 32 vCPUs (AMD EPYC).", "r²SCAN single points of the bicrystal and the perfect crystal, in our DFT code, 3 runs (84 to 91 atoms): 801 to 1,167 s each on 16 vCPUs (AMD EPYC).", "PBEsol relaxation of the bulk, in our DFT code (1 atoms): 12 s on 16 vCPUs (AMD EPYC).", "PBEsol single points of the bicrystal and the perfect crystal, in our DFT code (91 atoms): 724 s on 16 vCPUs (AMD EPYC).", "PBEsol single point of the cleaved cell, in our DFT code (91 atoms): 383 s on 32 vCPUs (AMD EPYC).", "RPBE relaxation of the bulk, in our DFT code (1 atoms): 13 s on 16 vCPUs (AMD EPYC).", "RPBE single points of the bicrystal and the perfect crystal, in our DFT code, in which at least one calculation stopped for want of memory: 543 s on 16 vCPUs (AMD EPYC).", "RPBE single points of the bicrystal and the perfect crystal, in our DFT code (91 atoms): 463 s on 32 vCPUs (AMD EPYC).", "RPBE single point of the cleaved cell, in our DFT code (91 atoms): 324 s on 32 vCPUs (AMD EPYC)."]}